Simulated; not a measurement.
{"formula": "C20H40CoN4O12", "space_group": "P-1", "property": "band gap and magnetic moments under pressure", "method": {"name": "r²SCAN+rVV10, from cells of slightly less and more volume with the shape and atoms relaxed, at 0 K", "program": "dft", "known_error": "In our tests of r²SCAN on nine mostly stiff crystals without moments, the gap's dE/d ln V was on average 1.0 eV from the measured one and its dE/dP 7 meV per GPa, though a soft crystal's error per GPa can be many times that, and those tests say nothing of a magnet's slopes."}, "notes": ["Its molecules, chains or layers are only weakly bound to one another, so the modulus, and any slope per GPa, is rough.", "The remaining notes are on the crystal's structure and ground state.", "Without a U, the gap in r²SCAN+rVV10 of a compound with moments on an open d shell can be several times too narrow.", "r²SCAN+rVV10 can choose the wrong magnetic order, or give one to a crystal that really has none."], "caution": "Some of these results are doubtful; see the notes after them.", "structure": {"cell": {"a": 8.148, "b": 8.767, "c": 11.291, "alpha": 79.7, "beta": 70.79, "gamma": 60.61}, "sites": [["N", "2i", 0.1562, 0.4006, 0.6378], ["N", "2i", 0.3995, 0.497, 0.8457], ["H", "2i", -0.0492, 0.6478, 0.5949], ["H", "2i", 0.0652, 0.497, 0.8178], ["H", "2i", 0.108, 0.5365, 0.2209], ["H", "2i", 0.1012, 0.2802, 0.8138], ["H", "2i", 0.1596, 0.5382, 0.4672], ["H", "2i", 0.1797, 0.6331, 0.5848], ["H", "2i", 0.2373, 0.9537, 0.6105], ["H", "2i", 0.3747, 0.2725, 0.928], ["H", "2i", 0.2801, 0.0304, 0.0131], ["H", "2i", 0.3165, 0.4312, 0.0345], ["H", "2i", 0.3337, 0.9558, 0.3795], ["H", "2i", 0.2832, 0.75, 0.7811], ["H", "2i", 0.37, 0.9419, 0.8773], ["H", "2i", 0.3177, 0.1361, 0.6501], ["H", "2i", 0.3162, 0.6324, 0.2718], ["H", "2i", 0.3384, 0.149, 0.2189], ["H", "2i", 0.5651, 0.297, 0.9524], ["H", "2i", 0.4044, 0.2039, 0.3139], ["H", "2i", 0.4852, 0.4534, 0.3429], ["H", "2i", 0.4957, 0.656, 0.311], ["Co", "1a", 0, 0, 0], ["C", "2i", 0.0552, -0.0006, 0.3691], ["C", "2i", 0.0482, 0.4098, 0.7698], ["C", "2i", 0.1113, 0.0014, 0.2288], ["C", "2i", 0.1327, 0.9759, 0.5621], ["C", "2i", 0.1092, 0.5642, 0.5668], ["C", "2i", 0.1874, 0.9755, 0.4323], ["C", "2i", 0.2768, 0.6662, 0.8653], ["C", "2i", 0.2958, 0.2487, 0.5841], ["C", "2i", 0.4141, 0.3667, 0.9466], ["C", "2i", 0.4677, 0.5641, 0.2772], ["O", "2i", -0.0152, 1.0347, 0.8193], ["O", "2i", 0.1627, 0.7282, 0.969], ["O", "2i", 0.2523, 0.0298, 0.9342], ["O", "2i", 0.2484, 0.0385, 0.1683], ["O", "2i", 0.3937, 0.2319, 0.4727], ["O", "2i", 0.417, 0.2023, 0.2253]], "relaxed_in": "r²SCAN+rVV10", "starting_structure": "a measured one from the Crystallography Open Database"}, "values": {"gap_slope_with_pressure_meV_per_GPa": 5.3, "gap_slope_with_log_volume_eV": -0.06, "least_direct_gap_slope_with_log_volume_eV": 0.01, "log_moment_slope_with_log_volume": null, "hydrostatic_bulk_modulus_GPa": 12.1}, "ground_state": {"method": "r²SCAN+rVV10", "program": "dft", "energy_above_hull_meV_per_atom": 126, "band_gap_eV": 1.8, "magnetic_order": "ferromagnetic", "kind_of_order_is_decided_in_this_method": false}, "notes_on_the_results": {"notes": ["With 2% less and more volume (steps of 0.02 in ln V), and the shape and atoms relaxed, in the same magnetic order, the pressure changes by +0.26 and −0.22 GPa, which is a bulk modulus of 12.1 GPa. Each 1% of volume changes a by 0.53%, b by 0.41% and c by 0.15%, and the angles too.", "The r²SCAN+rVV10 gap changes by +2 meV when squeezed and by 0 meV when stretched, so dE/d ln V is −0.06 eV and dE/dP is 5.3 meV per GPa. The two sides differ, so that slope is rough.", "The least direct gap changes by −1 meV when squeezed and by −1 meV when stretched, so its dE/d ln V is 0.01 eV and its dE/dP is −0.6 meV per GPa. The two sides differ, so that slope is rough.", "The moments are too weak for a slope, at 0.041 μB per atom. From the squeezed cell to the stretched one, the integral of the spin density's size is 0.041, 0.041 and 0.041 μB per atom.", "A slope of under 1 eV in the volume is within the method's error, so even its sign is unsure.", "The remaining notes are on the crystal's structure and ground state.", "The crystal's relaxation moved far from the starting structure.", "Its volume ends 11% smaller than in the measured structure from which it began. The calculation leaves out thermal and zero-point expansion.", "The magnetic order is undecided, since the lowest states are too close to rank with confidence. The spins lie 8.1 Å or more apart and hardly couple, so they would be paramagnetic at all but the lowest temperatures."]}, "run_times": {"this_property": ["r²SCAN+rVV10 relaxation in a fixed cell, 11 runs (77 atoms, 75 k-points, spin-polarised): from 2.2 min (1 step) to 8.4 min (10 steps) on 16 vCPUs (AMD EPYC), summing to 61 min.", "r²SCAN+rVV10 single point with band energies, 3 runs (77 atoms, 75 k-points, spin-polarised): from 84 s (bands at 23 k-points) to 1.8 min (bands at 24 k-points) on 16 vCPUs (AMD EPYC), summing to 4.6 min.", "Together these used 18 vCPU-hours."]}}